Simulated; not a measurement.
{"formula": "MgZnO2", "space_group": "P3m1", "property": "Raman spectrum", "method": {"name": "harmonic modes at Γ, from force constants, Born charges and Raman tensors by perturbation theory in r²SCAN, with Placzek's formula for a powder's areas at 532 nm and 300 K, off resonance", "program": "The DFT code, with our own scripts for the modes, their symmetries and their areas", "known_error": "In our tests on 40 insulators, half of 110 measured Raman lines were met within 1.4%, and nine in ten within 7%; the line of largest area was the one that is measured strongest in 8 of 10 crystals (whose spectra we took from memory), and no efficiency was set against a measured one."}, "notes": ["Strongest means of largest area. Widths aren't calculated, and a narrow line may stand taller.", "Only a few kinds of bond are examined in naming a mode's motion, so it may also stretch others.", "Stability away from Γ wasn't calculated.", "The remaining notes are on the crystal's structure and ground state.", "The gap of an oxide of Zn, Cd, In or tetravalent Sn in r²SCAN is often half the real one."], "caution": "Some of these results are doubtful; see the notes after them.", "structure": {"cell": {"a": 3.092, "c": 5.162}, "sites": [["Mg", "1a", 0, 0, 0], ["Zn", "1b", "1/3", "2/3", 0.4734], ["O", "1b", "1/3", "2/3", 0.834], ["O", "1c", "2/3", "1/3", 0.2823]], "relaxed_in": "r²SCAN", "starting_structure": "a calculated one from the Alexandria database"}, "values": {"lines_allowed_by_symmetry": 6, "strongest_line_cm-1": 652, "strongest_line_percent_of_area": 40, "strongest_line_efficiency_1e-9_per_cm_per_sr": 20, "total_efficiency_1e-9_per_cm_per_sr": 51, "lines": [{"frequency_cm-1": 110, "symmetry": "E", "area_percent_of_strongest": 7, "kinetic_energy_and_motion": "Mg 40%, Zn 34%, O 26%"}, {"frequency_cm-1": 292, "symmetry": "E", "area_percent_of_strongest": 42, "kinetic_energy_and_motion": "O 85%; stretches Zn–O"}, {"frequency_cm-1": 365, "symmetry": "A1", "area_percent_of_strongest": 66, "kinetic_energy_and_motion": "O 62%, Mg 37%; stretches Mg–O"}, {"frequency_cm-1": 414, "symmetry": "A1", "area_percent_of_strongest": 21, "kinetic_energy_and_motion": "Zn 42%, Mg 41%, O 17%"}, {"frequency_cm-1": 478, "symmetry": "E", "area_percent_of_strongest": 14, "kinetic_energy_and_motion": "O 63%, Mg 37%; stretches Mg–O"}, {"frequency_cm-1": 652, "symmetry": "A1", "area_percent_of_strongest": 100, "kinetic_energy_and_motion": "O 94%; stretches Zn–O"}], "optical_modes_by_where_symmetry_allows_them": {"Raman and infrared": "3A1 + 3E"}, "mean_electronic_permittivity": 3.67}, "ground_state": {"method": "r²SCAN", "program": "dft", "energy_above_hull_meV_per_atom": 89, "magnetic_order": "none"}, "notes_on_the_results": {"notes": ["The line at 365 cm⁻¹ is 66% as strong as the strongest, so the calculation's error could make them change places.", "In the vibration at 652 cm⁻¹, with the largest move of an atom taken as 0.1 Å, the first-order changes of length include +0.01 to +0.11 Å for Zn–O (1.86 to 2.04 Å long, and changing most at 1.86) and −0.05 to −0.01 Å for Mg–O (1.98 to 2.30 Å long, and changing most at 1.98).", "For the three strongest lines, the sites with at least 15% of the kinetic energy are: O1 (83%) in the A1 line at 652 cm⁻¹; O2 (60%) and Mg (37%) in the A1 line at 365 cm⁻¹; O2 (85%) in the E line at 292 cm⁻¹. An element's sites are numbered in the structure's order.", "With a least direct gap of only 2.49 eV in r²SCAN, the Raman strengths are rough, and in our test a gap of 1.2 eV gave ZnO the wrong strongest line. They grow fast as a gap narrows, so any error in the gap shows in them, and a laser of 2.33 eV that is near the real gap, or above it, gives other strengths, by resonance.", "Polar modes are given at their transverse frequencies, with only the Raman area that is scattered within about 15 cm⁻¹ of those. Their longitudinal and oblique waves scatter at other frequencies, up to 737 cm⁻¹, and are left out of the lines, the total and the shares.", "The remaining notes are on the crystal's structure and ground state.", "Another structure of this formula, one from the Materials Project in space group R-3m, lies 39 meV per atom below the crystal."]}, "run_times": {"this_property": ["r²SCAN DFPT Γ-point phonons, permittivity and Born charges with their ground state (4 atoms, 450 k-points, further k-points of its own for the field's response): 20 s on 4 vCPUs (AMD EPYC).", "r²SCAN DFPT Raman tensors and χ⁽²⁾ with their ground state (4 atoms, 320 k-points, 600-point k-mesh for the density and further k-points of its own for the field's response): 22 s on 16 vCPUs (AMD EPYC).", "Together these used 7.2 vCPU-minutes."]}}